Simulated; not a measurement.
{"formula": "Rb2MnSnS4", "space_group": "I-4", "property": "magnetic ground state among collinear orders", "method": {"name": "r²SCAN+rVV10", "program": "dft", "known_error": "On insulators without a U in our tests, it told rightly whether a magnet has a net moment or is an antiferromagnet in 124 of 135, missed measured ordered moments by 0.4 μB on average, and gave an order to 9 of 22 that really have none. Its competing phases and elements may have used any of our builds. Put on one zero, their energies agreed within 0.13 meV per atom in nine of ten, but about one magnetic run in fifty ended in another state."}, "notes": ["The moments are spins alone, and a site's is that within a sphere whose radius is about 0.4 of its atom's shortest bond.", "The values with spin–orbit coupling rest on a further run, with no atom moved and the spins started along c. All the others leave it out.", "Without a U, the gap in r²SCAN+rVV10 of a compound with moments on an open d shell can be several times too narrow."], "caution": "Some of these results are doubtful; see the notes after them.", "values": {"magnetic_order": "antiferromagnetic", "kind_of_order_is_decided_in_this_method": true, "net_moment_μB_per_formula_unit": 0.0, "site_moments_μB": {"Mn": [4.16, -4.16]}, "with_spin_orbit": {"sizes_of_spin_moments_μB": {"Mn": 4.16}}, "without_it_on_the_same_k_points": {"sizes_of_spin_moments_μB": {"Mn": 4.16}}, "list_of_orders": [{"order": "the ground state's order (spins opposed in all of the Mn–Mn pairs at 6.69 Å and none at 7.34 Å)", "energy_meV_per_magnetic_atom": -10.7}, {"order": "spins opposed in half of the Mn–Mn pairs at 6.69 Å and all at 7.34 Å", "energy_meV_per_magnetic_atom": -10.0}, {"order": "spins opposed in half of the Mn–Mn pairs at 6.69 Å and half at 7.34 Å", "energy_meV_per_magnetic_atom": -7.9}, {"order": "parallel spins", "energy_meV_per_magnetic_atom": 0}]}, "structure": {"cell": {"a": 7.343, "c": 8.434}, "sites": [["Rb", "2a", 0, 0, 0], ["Rb", "2c", 0, 0.5, 0.25], ["Mn", "2b", 0, 0, 0.5], ["Sn", "2d", 0, 0.5, 0.75], ["S", "8g", 0.1534, 0.2602, 0.6086]], "relaxed_in": "r²SCAN+rVV10", "starting_structure": "a calculated one from the Alexandria database"}, "ground_state": {"method": "r²SCAN+rVV10", "program": "dft", "energy_above_hull_meV_per_atom": 21}, "notes_on_the_results": {"notes": ["By their coarse meshes of k-points, the list's energies can be several meV off.", "Spins are opposed in all of the Mn–Mn pairs at 6.69 Å and in none at 7.34 Å. The spins form alternating (001) layers, 4.2 Å apart. With its spins parallel, the net moment is 5.00 μB per formula unit, which counts the spin outside the spheres too.", "This is the lowest state found from four collinear starts. The list's distances and energies, per Mn, are from rougher runs with fewer k-points, on the structure relaxed from parallel spins. With the full k-points, and relaxed only where that promised a gain, this state lies 10.8 meV per Mn below parallel spins. Relaxing this order promised next to no gain, so its structure is the one to which the parallel start relaxed."]}}